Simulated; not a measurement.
{"formula": "CsCaTaS4", "space_group": "P2_1/m", "property": "band gap", "method": {"name": "HSE06, without phonons or spin–orbit coupling, but for the values that name the coupling", "program": "dft", "known_error": "In our tests on 150 semiconductors to which it gave 1 to 4 eV, HSE06 missed the measured gap by 0.3 eV on average, and was up to about 1 eV too narrow in ionic ones."}, "notes": ["HSE06's band edges were sought on its k-mesh, at points where the ground state's bands lie at or near their edges, and where its own levels pointed to a narrower gap. So a place that symmetry doesn't fix is usually taken from those bands, and is only rough.", "The change that spin–orbit coupling makes to the gap is from HSE06 made self-consistent with it.", "Coordinates of k are in the reciprocal axes of the conventional cell."], "values": {"band_gap_eV": 3.43, "gap_type": "indirect", "valence_top_at": "near k = (0.4, 0, 0.21)", "conduction_bottom_at": "Γ", "least_direct_gap_eV": 3.49, "least_direct_gap_at": "near k = (0.22, 0, 0.04)", "band_gap_with_spin_orbit_eV": 3.42, "least_direct_gap_with_spin_orbit_eV": 3.49}, "structure": {"cell": {"a": 6.703, "b": 6.925, "c": 9.421, "beta": 108.53}, "sites": [["Cs", "2e", 0.2353, 0.25, 0.4392], ["Ca", "2e", 0.2765, 0.25, 0.9538], ["Ta", "2e", 0.7198, 0.25, 0.8341], ["S", "2e", 0.9181, 0.25, 0.6784], ["S", "2e", 0.9328, 0.25, 0.0725], ["S", "4f", 0.5043, 0.0056, 0.2027]], "relaxed_in": "r²SCAN+rVV10", "starting_structure": "a calculated one from the Alexandria database"}, "ground_state": {"method": "r²SCAN+rVV10", "program": "dft", "energy_above_hull_meV_per_atom": 41, "band_gap_eV": 2.79, "band_gap_with_spin_orbit_eV": 2.78, "magnetic_order": "none"}, "run_times": {"this_property": ["HSE06 single point with band energies, 2 runs (14 atoms): 13 s (12 k-points, bands at 2 k-points) and 16 s (24 k-points, bands at 6 k-points) on 16 vCPUs (Intel Xeon).", "HSE06+SOC single point with band energies (14 atoms, 12 k-points, bands at 2 k-points): 1.9 min on 16 vCPUs (Intel Xeon).", "Together these used 38 vCPU-minutes."]}}